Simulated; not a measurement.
{"formula": "CrMnP2", "space_group": "Pmc2_1", "property": "relaxed structure and formation energy", "method": {"name": "r²SCAN", "program": "dft", "known_error": "On magnetic metals in our tests, it missed measured formation enthalpies by 0.08 eV per atom and volumes by 2% on average. Its competing phases and elements may have used any of our builds. Put on one zero, their energies agreed within 0.13 meV per atom in nine of ten, but about one magnetic run in fifty ended in another state."}, "notes": ["A learned potential took the relaxation's first steps, and DFT finished it. No distortion of lower symmetry was looked for, except any that an order of spins or orbitals brings, so the crystal may be unstable against one.", "The hull is built from a list of measured and predicted phases of these elements, in the same method. Most of those were relaxed by a learned potential and then loosely by DFT, which in a few left the potential's cell as it was.", "In our tests the cohesive energies of 22 transition metals missed by 0.4 eV per atom on average, and a compound carries its elements' errors in proportion.", "The states at the Fermi level are averaged over about 0.1 eV.", "A label such as P1 counts that element's sites, in the structure's order.", "r²SCAN puts the magnetic metals Cr, Fe and Co too low in energy beside many of their compounds, so one that has been made can seem unstable, most of all where that element is among its competing phases. In our tests, the formation energies of CoSb, Co₂P, Zr₂Co, HfCo₂, FeGe, FeSi and Cr₃Si lay about 0.1 to 0.2 eV per atom above measured ones, but those of Pt's alloys with Cr or Fe (CrPt₃, FePt, FePt₃ and Fe₃Pt) lay about as far below.", "r²SCAN can give a metal moments that are too large, or that the real one lacks, and can choose the wrong order."], "values": {"formation_energy_eV_per_atom": -0.542, "energy_above_hull_meV_per_atom": 23, "cohesive_energy_eV_per_atom": 3.91, "band_gap_eV": 0.0, "states_at_fermi_level_per_eV_per_atom": 0.46, "unenhanced_sommerfeld_coefficient_mJ_per_K2_per_mol_of_atoms": 1.08, "density_g_per_cm3": 5.01, "volume_Å3_per_atom": 14.0, "magnetic_order": "antiferromagnetic", "kind_of_order_is_decided_in_this_method": true, "net_moment_μB_per_formula_unit": 0.0, "dimensions_of_bonding": 3, "is_polar": true, "nearest_neighbours_Å": {"Mn–P": 2.36, "Cr–P": 2.39}, "neighbours": {"Cr": "6 P (1 at 2.39, 3 at 2.43 and 2 at 2.47 Å), 2 Cr at 2.74 Å and 2 Mn at 3.03 Å [CrP₆ octahedron, angles 75 to 101°]", "Mn": "6 P at 2.36 to 2.47 Å, 2 Mn at 2.77 Å and 2 Cr at 3.03 Å [MnP₆ octahedron, angles 74 to 103°]", "P1": "2 Cr at 2.39 and 2.43 Å and 4 Mn (2 at 2.42 and 2 at 2.47 Å)", "P2": "2 Mn at 2.36 and 2.46 Å and 4 Cr (2 at 2.43 and 2 at 2.47 Å)"}, "lowest_mixture_of_other_formulas": [{"formula": "CrP", "space_group": "Pnma", "share_of_atoms": 0.5, "formation_energy_eV_per_atom": -0.571, "structure_is_from": "the Materials Project"}, {"formula": "MnP", "space_group": "Pnma", "share_of_atoms": 0.5, "formation_energy_eV_per_atom": -0.558, "structure_is_from": "the Materials Project"}], "energy_above_that_mixture_meV_per_atom": 23}, "structure": {"cell": {"a": 3.448, "b": 5.999, "c": 5.415}, "sites": [["Cr", "2a", 0, 0.037, 0], ["Mn", "2b", 0.5, 0.4525, 0.0216], ["P", "2a", 0, 0.3277, 0.3032], ["P", "2b", 0.5, 0.1755, 0.7117]], "relaxed_in": "r²SCAN", "before_relaxation": {"source": "a calculated one from the Materials Project", "space_group": "Pmc2_1", "cell": {"a": 3.011, "b": 5.953, "c": 5.31}, "sites": [["Cr", "2a", 0, 0.0509, 0], ["Mn", "2b", 0.5, 0.4417, 0.0108], ["P", "2a", 0, 0.318, 0.3172], ["P", "2b", 0.5, 0.1932, 0.6892]]}}, "notes_on_the_results": {"notes": ["Through its 6 P, Cr shares faces with 2 Cr, edges with 2 Cr and 4 Mn, and corners with 4 Cr (Cr–P–Cr 128°) and 8 Mn. Through its 6 P, Mn shares faces with 2 Mn, edges with 4 Cr and 2 Mn, and corners with 8 Cr and 4 Mn (Mn–P–Mn 129°).", "The formation energy is relative to antiferromagnetic bcc Cr, antiferromagnetic δ-Mn (lower in r²SCAN than its usual form) and black P (measured enthalpies usually start from red P or else from white P, which lies higher).", "Another structure of this formula, one from the Materials Project in space group Pmc2_1 too, with much the same sites, lies 17 meV per atom below the crystal. That structure has a formation energy of −0.559 eV per atom and 14.2 Å³ per atom, and is listed with 8 atoms in its primitive cell. On its own mesh of k-points, that structure's gap is zero in r²SCAN (a full calculation may find another magnetic order, and a gap that differs by about 1 eV)."]}, "run_times": {"relaxation_and_ground_state": ["r²SCAN single point, 25 runs (8 atoms): from 9 s (90 k-points, spin-polarised) to 52 s (360 k-points, spin-polarised, light settings) on 4 vCPUs, summing to 9.2 min.", "r²SCAN single point, 22 runs (spin-polarised): from 6 s (16 atoms, 140 k-points, light settings) to 39 s (32 atoms, 126 k-points, light settings) on 16 vCPUs, summing to 5.3 min.", "r²SCAN relaxation (8 atoms, 400 k-points, spin-polarised, 7 steps): 80 s on 4 vCPUs (Intel Xeon Platinum 8375C).", "r²SCAN relaxation, 9 runs (spin-polarised): from 12 s (8 atoms, 320 k-points, 2 steps) to 55 s (16 atoms, 200 k-points, 9 steps) on 16 vCPUs, summing to 3.8 min.", "r²SCAN relaxation (8 atoms, 400 k-points, spin-polarised, 9 steps): 3.8 min on 16 vCPUs (AMD EPYC).", "r²SCAN single point with band energies (8 atoms, 770 k-points, bands at 529 k-points, spin-polarised): 26 s on 16 vCPUs (AMD EPYC).", "Together these used 4.3 vCPU-hours."]}}